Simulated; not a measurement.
{"series": "A surface atom hands back one end group and leaves with two (the surface: Si(100)-(2×1), with one F on each dimer atom; the site: 1; the atom's end groups: F₃; the atom's bonds to the solid: 1; the earlier steps: 2 × F₂; the group that moves: F)", "what_changes": "the reacting element", "about": "These values are gathered from the members' own records, and the series may have further members that aren't given here. A pair of members is compared in the methods that have both. The methods disagree on it if two put it in opposite orders, each by more than any stated margin, and it's otherwise too close to tell if one is within that margin. Signs are counted likewise. A percentage is null where the mean size is within the margin. Agreement between methods doesn't show that they're right.", "quantities": [{"quantity": "the largest rise on the whole way from the reactants to the products, any desorption included, in eV", "methods_and_checks": [{"for": ["C"], "about": "Plane-wave PAW DFT on slabs in VASP 6.6.1, with no zero-point terms. A learned potential proposed the structures, r²SCAN+rVV10 converged them, and any other method is a single point on those. Against seven measured activation energies of eliminations from silanes, halodisilanes and germanes in the gas, r²SCAN+rVV10 with zero-point terms was off by 0.18 eV on average (8%), and missed our mark on the changes between like reactions (0.28 eV off, or about 100% of their mean size). On those molecules ωB97M-V (7%) and CCSD(T) (5%) met our marks. Taking SiF₂, SiCl₂, GeCl₂ or GeBr₂ out of a whole dimer on a perfect (100) terrace needed about twice the energy that their measured desorption temperatures imply (2.1 eV or 93% more, for an assumed prefactor of 10¹⁴ per second), which missed our mark, so a real face probably loses them by another route. These checks, and any counts of repeated searches, are from calculations in our DFT code, another code. The quickest 26 of 28 steps that were searched afresh in both codes had the same sort of outcome, though in one a search found only a part of the path. Their r²SCAN+rVV10 barriers and other energies differed by a mean 0.018 eV (under 2%), and by at most 0.05 eV but for two reaction energies (0.13 and 0.28 eV), whose searches probably found different products. The other 2 weren't compared. RPBE has no dispersion term, so can put a state that dispersion binds, as it does a large adsorbed molecule, far too high. The methods' agreement is therefore also counted without it. A value “on a cluster” is a hybrid's on the slab, corrected to the named method on a cluster that is cut from it, and so isn't independent of that hybrid's."}, {"for": ["Sn"], "about": "Plane-wave PAW DFT on slabs in VASP 6.6.1, with no zero-point terms. A learned potential proposed the structures, r²SCAN+rVV10 converged them, and any other method is a single point on those. Against seven measured activation energies of eliminations from silanes, halodisilanes and germanes in the gas, r²SCAN+rVV10 with zero-point terms was off by 0.18 eV on average (8%), and missed our mark on the changes between like reactions (0.28 eV off, or about 100% of their mean size). On those molecules ωB97M-V (7%) and CCSD(T) (5%) met our marks. Taking SiF₂, SiCl₂, GeCl₂ or GeBr₂ out of a whole dimer on a perfect (100) terrace needed about twice the energy that their measured desorption temperatures imply (2.1 eV or 93% more, for an assumed prefactor of 10¹⁴ per second), which missed our mark, so a real face probably loses them by another route. These checks, and any counts of repeated searches, are from calculations in our DFT code, another code. The quickest 26 of 28 steps that were searched afresh in both codes had the same sort of outcome, though in one a search found only a part of the path. Their r²SCAN+rVV10 barriers and other energies differed by a mean 0.018 eV (under 2%), and by at most 0.05 eV but for two reaction energies (0.13 and 0.28 eV), whose searches probably found different products. The other 2 weren't compared. RPBE has no dispersion term, so can put a state that dispersion binds, as it does a large adsorbed molecule, far too high. The methods' agreement is therefore also counted without it."}], "members": [{"member": "C", "note": "Its own record lists a doubt. Earlier steps left its group in a pit, and the value includes the relief of any strain there.", "r²SCAN+rVV10": 1.4, "HSE06-D3(BJ)": 1.5, "rev-vdW-DF2": 1.32, "RPBE": 1.26, "ωB97M-V on a cluster": 1.58}, {"member": "Sn", "note": "Earlier steps left its group in a pit, and the value includes the relief of any strain there.", "r²SCAN+rVV10": 1.26, "HSE06-D3(BJ)": 1.13, "rev-vdW-DF2": 1.02, "RPBE": 0.3}], "agreement": {"margin": 0.03, "all methods but RPBE and ωB97M-V on a cluster": {"on_each_member's_sign": {"agree": 2, "disagree": 0}, "on_each_pair's_order": {"agree": 1, "disagree": 0}}, "all methods": {"on_each_member's_sign": {"agree": 2, "disagree": 0}, "on_each_pair's_order": {"agree": 1, "disagree": 0}}, "HSE06-D3(BJ) against r²SCAN+rVV10": {"on_each_member's_sign": {"agree": 2, "disagree": 0}, "on_each_pair's_order": {"agree": 1, "disagree": 0}, "mean_difference": -0.015, "mean_absolute_difference_as_percent_of_the_mean_size": 8.6, "mean_absolute_difference_in_changes_between_members_as_percent_of_their_mean_size": 164.3}, "rev-vdW-DF2 against r²SCAN+rVV10": {"on_each_member's_sign": {"agree": 2, "disagree": 0}, "on_each_pair's_order": {"agree": 1, "disagree": 0}, "mean_difference": -0.16, "mean_absolute_difference_as_percent_of_the_mean_size": 12.0, "mean_absolute_difference_in_changes_between_members_as_percent_of_their_mean_size": 114.3}, "RPBE against r²SCAN+rVV10": {"on_each_member's_sign": {"agree": 2, "disagree": 0}, "on_each_pair's_order": {"agree": 1, "disagree": 0}, "mean_difference": -0.55, "mean_absolute_difference_as_percent_of_the_mean_size": 41.4, "mean_absolute_difference_in_changes_between_members_as_percent_of_their_mean_size": 585.7}}}, {"quantity": "the reaction energy, in eV", "methods_and_checks": [{"for": ["C"], "about": "Plane-wave PAW DFT on slabs in VASP 6.6.1, with no zero-point terms. A learned potential proposed the structures, r²SCAN+rVV10 converged them, and any other method is a single point on those. Against seven measured activation energies of eliminations from silanes, halodisilanes and germanes in the gas, r²SCAN+rVV10 with zero-point terms was off by 0.18 eV on average (8%), and missed our mark on the changes between like reactions (0.28 eV off, or about 100% of their mean size). On those molecules ωB97M-V (7%) and CCSD(T) (5%) met our marks. Taking SiF₂, SiCl₂, GeCl₂ or GeBr₂ out of a whole dimer on a perfect (100) terrace needed about twice the energy that their measured desorption temperatures imply (2.1 eV or 93% more, for an assumed prefactor of 10¹⁴ per second), which missed our mark, so a real face probably loses them by another route. These checks, and any counts of repeated searches, are from calculations in our DFT code, another code. The quickest 26 of 28 steps that were searched afresh in both codes had the same sort of outcome, though in one a search found only a part of the path. Their r²SCAN+rVV10 barriers and other energies differed by a mean 0.018 eV (under 2%), and by at most 0.05 eV but for two reaction energies (0.13 and 0.28 eV), whose searches probably found different products. The other 2 weren't compared. RPBE has no dispersion term, so can put a state that dispersion binds, as it does a large adsorbed molecule, far too high. The methods' agreement is therefore also counted without it. A value “on a cluster” is a hybrid's on the slab, corrected to the named method on a cluster that is cut from it, and so isn't independent of that hybrid's."}, {"for": ["Sn"], "about": "Plane-wave PAW DFT on slabs in VASP 6.6.1, with no zero-point terms. A learned potential proposed the structures, r²SCAN+rVV10 converged them, and any other method is a single point on those. Against seven measured activation energies of eliminations from silanes, halodisilanes and germanes in the gas, r²SCAN+rVV10 with zero-point terms was off by 0.18 eV on average (8%), and missed our mark on the changes between like reactions (0.28 eV off, or about 100% of their mean size). On those molecules ωB97M-V (7%) and CCSD(T) (5%) met our marks. Taking SiF₂, SiCl₂, GeCl₂ or GeBr₂ out of a whole dimer on a perfect (100) terrace needed about twice the energy that their measured desorption temperatures imply (2.1 eV or 93% more, for an assumed prefactor of 10¹⁴ per second), which missed our mark, so a real face probably loses them by another route. These checks, and any counts of repeated searches, are from calculations in our DFT code, another code. The quickest 26 of 28 steps that were searched afresh in both codes had the same sort of outcome, though in one a search found only a part of the path. Their r²SCAN+rVV10 barriers and other energies differed by a mean 0.018 eV (under 2%), and by at most 0.05 eV but for two reaction energies (0.13 and 0.28 eV), whose searches probably found different products. The other 2 weren't compared. RPBE has no dispersion term, so can put a state that dispersion binds, as it does a large adsorbed molecule, far too high. The methods' agreement is therefore also counted without it."}], "members": [{"member": "C", "note": "Its own record lists a doubt. Earlier steps left its group in a pit, and the value includes the relief of any strain there.", "r²SCAN+rVV10": 1.4, "HSE06-D3(BJ)": 1.25, "rev-vdW-DF2": 1.24, "RPBE": 0.38, "ωB97M-V on a cluster": 1.0}, {"member": "Sn", "note": "Earlier steps left its group in a pit, and the value includes the relief of any strain there.", "r²SCAN+rVV10": 0.23, "HSE06-D3(BJ)": 0.15, "rev-vdW-DF2": -0.13, "RPBE": -1.12}], "agreement": {"margin": 0.03, "all methods but RPBE and ωB97M-V on a cluster": {"on_each_member's_sign": {"agree": 1, "disagree": 1}, "on_each_pair's_order": {"agree": 1, "disagree": 0}}, "all methods": {"on_each_member's_sign": {"agree": 1, "disagree": 1}, "on_each_pair's_order": {"agree": 1, "disagree": 0}}, "HSE06-D3(BJ) against r²SCAN+rVV10": {"on_each_member's_sign": {"agree": 2, "disagree": 0}, "on_each_pair's_order": {"agree": 1, "disagree": 0}, "mean_difference": -0.115, "mean_absolute_difference_as_percent_of_the_mean_size": 14.1, "mean_absolute_difference_in_changes_between_members_as_percent_of_their_mean_size": 6.0}, "rev-vdW-DF2 against r²SCAN+rVV10": {"on_each_member's_sign": {"agree": 1, "disagree": 1}, "on_each_pair's_order": {"agree": 1, "disagree": 0}, "mean_difference": -0.26, "mean_absolute_difference_as_percent_of_the_mean_size": 31.9, "mean_absolute_difference_in_changes_between_members_as_percent_of_their_mean_size": 17.1}, "RPBE against r²SCAN+rVV10": {"on_each_member's_sign": {"agree": 1, "disagree": 1}, "on_each_pair's_order": {"agree": 1, "disagree": 0}, "mean_difference": -1.19, "mean_absolute_difference_as_percent_of_the_mean_size": 145.4, "mean_absolute_difference_in_changes_between_members_as_percent_of_their_mean_size": 28.2}}}]}